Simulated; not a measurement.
{"formula": "Mg6GaSn", "space_group": "P4/mmm", "property": "plasma frequency and Fermi velocity", "method": {"name": "r²SCAN", "program": "The DFT code and BoltzTraP2 26.3.1", "known_error": "In our tests on 28 metals, its plasma frequencies missed the measured ones by 13% in the median and were mostly too high, most of all in the magnets Fe and FeSn, at 1.7 and 2.6 times the measured."}, "notes": ["BoltzTraP2 interpolated the bands from 1920 irreducible k-points. The sums over the Fermi surface are at 300 K, without spin–orbit coupling. The plasma frequency is Drude's, unscreened. All electrons are taken to have one mean free path λ, which isn't calculated. Correlations that make electrons heavier are left out."], "values": {"plasma_frequency_eV": 6.99, "rms_fermi_velocity_1e5_m_per_s": 10.7, "resistivity_times_mean_free_path_1e-16_ohm_m2": 11.1, "lowest_plasma_frequency_eV": 6.85, "highest_plasma_frequency_eV": 7.06, "resistivity_times_mean_free_path_along_best_axis_1e-16_ohm_m2": 11.0, "resistivity_times_mean_free_path_along_worst_axis_1e-16_ohm_m2": 11.5}, "structure": {"cell": {"a": 4.39, "c": 8.792}, "sites": [["Mg", "1a", 0, 0, 0], ["Mg", "1b", 0, 0, 0.5], ["Mg", "4i", 0, 0.5, 0.2399], ["Ga", "1c", 0.5, 0.5, 0], ["Sn", "1d", 0.5, 0.5, 0.5]], "relaxed_in": "r²SCAN", "starting_structure": "a calculated one from the Alexandria database"}, "ground_state": {"method": "r²SCAN", "program": "dft", "energy_above_hull_meV_per_atom": 48, "magnetic_order": "none"}, "notes_on_the_results": {"notes": ["The plasma frequency is 7.06 eV in the ab plane and 6.85 along c, with a root mean square of 6.99. On their own k-mesh, these sums have 0.35 states per eV and atom at the Fermi level.", "The resistivity times λ is 11.0 × 10⁻¹⁶ Ω m² in the ab plane and 11.5 along c, with a harmonic mean of 11.1."]}, "run_times": {"this_property": ["r²SCAN single point with band energies, 2 runs (8 atoms, 294 k-points): 12 s (bands at 56 k-points) and 13 s (bands at 126 k-points) on 4 vCPUs (AMD EPYC).", "r²SCAN single point with band energies, 7 runs (8 atoms, 294 k-points): from 8 s (bands at 320 k-points) to 21 s (bands at 1,920 k-points) on 16 vCPUs (AMD EPYC), summing to 77 s.", "BoltzTraP2, band interpolation and Boltzmann transport, 5 runs (8 atoms, 7 bands): from 14 s (126 irreducible k-points) to 43 s (1,920 irreducible k-points) on 4 vCPUs (AMD EPYC), summing to 1.8 min.", "Together these used 29 vCPU-minutes."]}}